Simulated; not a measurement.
{"film": "porous organosilicate glass (SiCOH) with two methyl groups to three Si", "guest": "Mn", "charge": "+1", "method": "Plane-wave PAW DFT in our DFT code, at Γ, in fixed periodic cells with one added atom of the guest. Many starts were proposed by a learned potential, and r²SCAN found every structure here, with a cutoff of 330 eV, coarse grids and a held total spin. Energies are single points at those structures, with a free spin and the program's search for lower electronic states, in r²SCAN, r²SCAN+rVV10 and PBEsol at 570 eV, and in HSE06 and DD-PBE0 at 510 eV. (The cutoffs are smooth, and the program's warnings quote their upper ends, 10% higher.) Another method may prefer another site, spin or path than r²SCAN's. DD-PBE0 is PBE0 with 1/ε∞ of exact exchange, here 0.54. A full shell with a wide gap was tested for a magnetic state only in r²SCAN. There is no spin–orbit coupling, and no thermal or zero-point term. A cell's highest filled and lowest empty Kohn–Sham levels are given where they lie at the guest, shifted for its images, which can put them outside the gap.", "cells": "The film is modelled by 5 periodic cells, with no surface, which were chosen from 12 for a low energy and a wide gap. Each was built from chosen groups, with no dangling bond, by Wooten, Winer and Weaire's bond switching on our own rough springs, at a chosen 1.12 g/cm³ and around a pore about 1 nm wide, so its chemistry is assumed, and a deposited film has more defects. The learned potential PET-MAD-S 1.6 then relaxed each, with or without a brief anneal, and kept whichever of 50 or more local disturbances lowered it, and r²SCAN+rVV10 relaxed it to zero stress. This record uses 3 of them.", "check_against_measurements": "This film and charge haven't been checked. In the method's main check, which it missed, singly charged ions' barriers in SiO₂ and As₂Se₃ were about a quarter too low. Six looser comparisons were from 56% too low to 31% too high, and four disputed or doubtful measurements were missed by factors of 2 to 9.", "known_errors": "Cells' barriers scatter by a median 21% of their mean. A missed chain leaves a barrier too high, and a missed site too low. Searched twice as hard from another seed, 11 barriers under 2.8 eV moved by a mean of 7% (37% at worst). Higher ones are usually too high: 11 moved by a mean of 12% (39% at worst), mostly downwards. The RPA, at r²SCAN's structures, differed from 113 full shells' barriers by a mean of 4%, and VASP's r²SCAN from 14 barriers by 1%. In cells four times as large, 9 barriers at charge +1 moved by a mean of 1.4%, and 3 other saddles weren't found again. Real films have rarer and deeper traps, and other defects, than a few small cells do.", "film_alone": {"atoms_in_a_cell": {"Si": 27, "C": 18, "O": 45, "H": 54}, "density_g_per_cm3": 1.29, "r²SCAN_permittivity_at_Γ_as_a_median_of_three_cells": {"static": 2.59, "optical": 1.85}, "gap_at_Γ_eV": {"r²SCAN": 6.39, "r²SCAN+rVV10": 6.26, "PBEsol": 5.65, "HSE06": 7.02, "DD-PBE0": 10.24}}, "definitions": "A cell's barrier is the highest top on the lowest chain of hops found that takes the guest from its lowest site to a site at least 10 Å away, and counts from the lowest site. The search, in r²SCAN, pulled the guest from the low sites in many directions, ran elastic bands between some of them, converged the saddles that mattered, and relaxed to both sides of each. The other methods were run only at the first site and r²SCAN's one or two highest tops, so they can miss their own highest. It's that atom's own barrier, with no field and no other defect. The charge is the whole cell's, and the barrier has no correction for its images. The film's strain energy is that of its atoms as they stand, with the guest taken away, over the untouched film. Its lasting change compares the last site with the first, each emptied and relaxed. Two of the film's atoms count as bonded up to 0.33 Å over their covalent radii's sum, unless both are Si, Ge, B or P and they share two or more N, O or C neighbours. A bond is listed as broken or made only if their distance also changes by over 0.5 Å, and a metal's contacts with metals, Si or Ge aren't listed.", "this_charge's_mean_energy_over_the_stablest_at_mid-gap_eV": {"r²SCAN": 0.06, "HSE06": 0.0}, "mean_barrier_eV": {"r²SCAN": 0.75, "r²SCAN+rVV10": 0.79, "PBEsol": 0.76, "HSE06": 0.67, "DD-PBE0": 0.68}, "methods_spread_percent_of_r²SCAN's": 16, "methods_agree_on_the_cells'_order": true, "rates": {"about": "log₁₀ of the rate a second of such a move, from each method's mean barrier, with an assumed prefactor of 10¹³ a second, no field, and the film and the charge unchanged. An error of 0.2 eV is 1.5 powers of ten at 400 °C.", "100 °C": {"r²SCAN": 2.9, "r²SCAN+rVV10": 2.3, "PBEsol": 2.7, "HSE06": 4.0, "DD-PBE0": 3.8, "r²SCAN's_slowest_and_fastest_cells": [0.8, 4.3]}, "400 °C": {"r²SCAN": 7.4, "r²SCAN+rVV10": 7.1, "PBEsol": 7.3, "HSE06": 8.0, "DD-PBE0": 7.9, "r²SCAN's_slowest_and_fastest_cells": [6.2, 8.2]}}, "by_cell": {"cell 1": {"search": "79 pulls and 2 bands met 71 sites and 12 converged saddles, in 5,201 force calls, of which the last 3,953 gained little or nothing.", "barrier_eV": {"r²SCAN": 0.91, "r²SCAN+rVV10": 0.91, "PBEsol": 0.9, "HSE06": 0.89, "DD-PBE0": 0.89}, "r²SCAN": {"lowest_site": {"film's_bonds_changed": "none", "neighbours_Å": "O 2.21, O 2.35, O 2.38", "guest's_Bader_charge_e": 0.89, "cell's_moment_μB": 6.0, "guest's_Hirshfeld_moment_μB": 5.56, "highest_filled_level": {"over_the_film's_valence_edge_eV": 1.68, "share_on_the_guest": 0.64}, "lowest_empty_level": {"over_the_film's_valence_edge_eV": 3.6, "share_on_the_guest": 0.92}, "film's_strain_energy_eV": 0.7, "atoms_within_3.6_Å_of_the_guest_xyz": "O 0.70 -2.06 0.41; O -1.28 -1.18 1.57; O 2.05 0.73 0.95; H -0.62 2.13 1.80; Si -0.22 -2.44 1.75; H 0.92 0.08 -2.99; O 2.99 -1.25 -0.46; Si 1.83 2.32 1.45; Si 2.15 -2.59 -0.17; C 0.25 2.41 2.39; Si 3.47 0.05 0.40"}, "highest_top": {"distance_from_the_lowest_site_Å": 11.1, "film's_bonds_changed_since_then": "none", "neighbours_Å": "O 2.18", "guest's_Bader_charge_e": 0.91, "cell's_moment_μB": 6.0, "guest's_Hirshfeld_moment_μB": 5.6, "highest_filled_level": {"over_the_film's_valence_edge_eV": 0.72, "share_on_the_guest": 0.64}, "lowest_empty_level": {"over_the_film's_valence_edge_eV": 2.62, "share_on_the_guest": 0.95}, "film's_strain_energy_eV": 0.59, "atoms_within_3.6_Å_of_the_guest_xyz": "O -0.77 1.93 -0.64; H 1.46 1.31 1.52; H 0.69 -2.73 -0.45; Si 0.56 2.88 -0.24; C 1.07 2.34 1.45; H -0.99 -0.19 -2.85; O 2.98 -0.57 -0.38; H -2.49 -0.31 -1.90; O 1.60 2.35 -1.35; C -1.95 0.30 -2.62; O 2.24 -1.41 1.95; H 0.27 2.45 2.18; Si -1.70 2.03 -2.05; Si 2.84 -1.94 0.53; C 1.69 -3.14 -0.28"}, "hops": [{"top_eV": 0.66, "neighbours_at_the_top_Å": "O 2.26, O 2.47, O 2.52", "next_site_eV": 0.43, "neighbours_there_Å": "O 2.17, O 2.18", "guest_moves_Å": 4.3, "film's_largest_move_Å": 0.8, "lesser_sites_passed": 1}, {"top_eV": 0.54, "neighbours_at_the_top_Å": "O 2.29, O 2.30", "next_site_eV": 0.12, "neighbours_there_Å": "O 2.30, O 2.38, O 2.41", "guest_moves_Å": 4.0, "film's_largest_move_Å": 1.4, "lesser_sites_passed": 1}, {"top_eV": 0.46, "neighbours_at_the_top_Å": "O 2.38, O 2.39", "next_site_eV": 0.04, "neighbours_there_Å": "O 2.23, O 2.31, O 2.43, O 2.53", "guest_moves_Å": 3.6, "film's_largest_move_Å": 1.8}, {"top_eV": 0.68, "neighbours_at_the_top_Å": "O 2.26, O 2.50", "next_site_eV": 0.3, "neighbours_there_Å": "O 2.20, O 2.21, O 2.48", "guest_moves_Å": 3.5, "film's_largest_move_Å": 1.7, "lesser_sites_passed": 2}, {"top_eV": 0.91, "neighbours_at_the_top_Å": "O 2.18", "next_site_eV": 0.35, "neighbours_there_Å": "O 2.29, O 2.31, O 2.51", "guest_moves_Å": 5.9, "film's_largest_move_Å": 1.0}], "film's_bonds_changed_at_the_end": "none", "lasting_change_in_the_film_eV": 0.0}}, "cell 2": {"search": "117 pulls and 2 bands met 48 sites and 12 converged saddles, in 4,502 force calls, of which the last 3,818 gained little or nothing.", "barrier_eV": {"r²SCAN": 0.7, "r²SCAN+rVV10": 0.78, "PBEsol": 0.75, "HSE06": 0.56, "DD-PBE0": 0.6}, "r²SCAN": {"lowest_site": {"film's_bonds_changed": "none", "neighbours_Å": "O 2.30, O 2.30, O 2.31", "guest's_Bader_charge_e": 0.9, "cell's_moment_μB": 6.0, "guest's_Hirshfeld_moment_μB": 5.5, "highest_filled_level": {"over_the_film's_valence_edge_eV": 1.97, "share_on_the_guest": 0.64}, "lowest_empty_level": {"over_the_film's_valence_edge_eV": 3.68, "share_on_the_guest": 0.91}, "film's_strain_energy_eV": 0.67, "atoms_within_3.6_Å_of_the_guest_xyz": "O 0.96 1.99 -0.63; O -1.20 1.47 1.31; O 2.09 0.38 0.90; O 2.04 -2.13 0.37; Si 2.37 1.88 0.26; Si -2.34 2.00 0.23; O -3.08 0.69 -0.27; Si 2.61 -1.09 1.46; O -1.52 2.67 -0.99; H 0.27 -2.44 -2.21; O 0.11 0.54 3.33; H 1.59 -1.35 -2.65; Si -0.01 3.21 -1.18; Si -1.19 1.42 2.98"}, "highest_top": {"distance_from_the_lowest_site_Å": 9.0, "film's_bonds_changed_since_then": "none", "neighbours_Å": "O 2.37, O 2.42, O 2.47", "guest's_Bader_charge_e": 0.88, "cell's_moment_μB": 6.0, "guest's_Hirshfeld_moment_μB": 5.7, "highest_filled_level": {"over_the_film's_valence_edge_eV": 0.51, "share_on_the_guest": 0.78}, "lowest_empty_level": {"over_the_film's_valence_edge_eV": 2.65, "share_on_the_guest": 0.91}, "film's_strain_energy_eV": 0.69, "atoms_within_3.6_Å_of_the_guest_xyz": "O -0.59 -2.15 -0.80; O 1.71 -1.71 0.06; O 0.95 -0.71 -2.16; Si 0.95 -2.12 -1.34; H -2.25 -0.01 -2.15; H -3.26 -0.49 -0.76; C -2.89 -0.80 -1.74; Si -2.01 -2.41 -1.68"}, "hops": [{"top_eV": 0.25, "neighbours_at_the_top_Å": "O 2.17", "next_site_eV": 0.13, "neighbours_there_Å": "O 2.27, O 2.36, O 2.39", "guest_moves_Å": 2.9, "film's_largest_move_Å": 1.0, "lesser_sites_passed": 1}, {"top_eV": 0.38, "neighbours_at_the_top_Å": "O 2.12", "next_site_eV": 0.15, "neighbours_there_Å": "O 2.19, O 2.22", "guest_moves_Å": 4.1, "film's_largest_move_Å": 1.0, "lesser_sites_passed": 1}, {"top_eV": 0.7, "neighbours_at_the_top_Å": "O 2.37, O 2.42, O 2.47", "next_site_eV": 0.32, "neighbours_there_Å": "O 2.18, O 2.19", "guest_moves_Å": 4.7, "film's_largest_move_Å": 0.4}], "film's_bonds_changed_at_the_end": "none", "lasting_change_in_the_film_eV": 0.0}}, "cell 3": {"search": "165 pulls and 10 bands met 82 sites and 26 converged saddles, in 7,461 force calls, of which the last 3,939 gained little or nothing.", "barrier_eV": {"r²SCAN": 0.65, "r²SCAN+rVV10": 0.69, "PBEsol": 0.64, "HSE06": 0.56, "DD-PBE0": 0.56}, "r²SCAN": {"lowest_site": {"film's_bonds_changed": "none", "neighbours_Å": "O 2.28, O 2.32, O 2.36", "guest's_Bader_charge_e": 0.89, "cell's_moment_μB": 6.0, "guest's_Hirshfeld_moment_μB": 5.58, "highest_filled_level": {"over_the_film's_valence_edge_eV": 1.75, "share_on_the_guest": 0.7}, "lowest_empty_level": {"over_the_film's_valence_edge_eV": 3.53, "share_on_the_guest": 0.9}, "film's_strain_energy_eV": 0.76, "atoms_within_3.6_Å_of_the_guest_xyz": "O -0.87 -1.43 -1.55; O 1.54 -1.44 -0.98; O -1.01 -1.19 1.77; Si 0.53 -2.14 -2.10; O 0.23 0.75 2.95; H 2.67 -0.25 1.63; Si -0.90 -0.37 3.21; Si -2.52 -1.68 -1.51; H -3.11 0.68 -1.31; Si 2.81 -2.02 -0.08; O -2.81 -2.03 0.05; Si -2.10 -2.44 1.45"}, "highest_top": {"distance_from_the_lowest_site_Å": 6.6, "film's_bonds_changed_since_then": "none", "neighbours_Å": "O 2.22, O 2.47", "guest's_Bader_charge_e": 0.89, "cell's_moment_μB": 6.0, "guest's_Hirshfeld_moment_μB": 5.67, "highest_filled_level": {"over_the_film's_valence_edge_eV": 0.79, "share_on_the_guest": 0.73}, "lowest_empty_level": {"over_the_film's_valence_edge_eV": 2.84, "share_on_the_guest": 0.92}, "film's_strain_energy_eV": 0.77, "atoms_within_3.6_Å_of_the_guest_xyz": "O 1.95 0.99 -0.41; O 0.32 2.21 1.04; H -2.54 0.82 -0.71; Si 1.88 1.71 1.09; O 1.85 0.40 2.05; H -2.94 0.91 1.03; C -3.20 1.28 0.04; Si 2.77 1.33 -1.83; O -0.26 -0.02 3.59"}, "hops": [{"top_eV": 0.57, "neighbours_at_the_top_Å": "O 2.18, O 2.54", "next_site_eV": 0.25, "neighbours_there_Å": "O 2.25, O 2.32, O 2.49", "guest_moves_Å": 4.4, "film's_largest_move_Å": 0.7, "lesser_sites_passed": 1}, {"top_eV": 0.65, "neighbours_at_the_top_Å": "O 2.22, O 2.47", "next_site_eV": 0.26, "neighbours_there_Å": "O 2.18, O 2.21", "guest_moves_Å": 5.8, "film's_largest_move_Å": 0.7, "lesser_sites_passed": 2}, {"top_eV": 0.39, "top_is": "the highest point of a pull or a band, as no saddle converged", "neighbours_at_the_top_Å": "O 2.16, O 2.32", "next_site_eV": 0.07, "neighbours_there_Å": "O 2.26, O 2.29, O 2.38", "guest_moves_Å": 2.7, "film's_largest_move_Å": 2.1, "lesser_sites_passed": 1}, {"top_eV": 0.61, "neighbours_at_the_top_Å": "O 2.26, O 2.48", "next_site_eV": 0.5, "neighbours_there_Å": "O 2.23, O 2.40, O 2.51", "guest_moves_Å": 2.4, "film's_largest_move_Å": 1.0}], "film's_bonds_changed_at_the_end": "none", "lasting_change_in_the_film_eV": -0.15}}}, "doubts": ["Some of these results are doubtful; see the notes after them."], "notes_on_the_results": {"doubts": ["In cell 1 a clearly lower chain goes 9.5 Å, so the barrier depends much on the distance that is asked.", "In cell 2 a clearly lower chain goes 9.5 Å, so the barrier depends much on the distance that is asked."]}, "run_times": ["further relaxations at one charge, in r²SCAN at the searches' cutoff, in our DFT code, 3 runs (145 atoms): 152 to 170 s each on one H100.", "a stretch of the search for hops, in r²SCAN at the searches' cutoff, in our DFT code, 3 runs (145 atoms): 1,050 to 1,834 s each on one H100.", "single points in r²SCAN, with the search for lower states, in our DFT code, 9 runs (144 to 145 atoms): 116 to 906 s each on 8 vCPUs (AMD EPYC 9755).", "single points in r²SCAN, then r²SCAN+rVV10, then PBEsol, with the search for lower states, in our DFT code, 7 runs (145 atoms): 227 to 451 s each on 8 vCPUs (AMD EPYC 9755).", "single points in HSE06, then DD-PBE0, with the search for lower states, in our DFT code, 7 runs (145 atoms): 35 to 59 s each on one H100.", "relaxations of the film with the guest taken out, in r²SCAN at the searches' cutoff, in our DFT code, 3 runs (144 atoms): 209 to 404 s each on 4 vCPUs (AMD EPYC 9755)."]}